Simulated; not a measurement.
{"material": "amorphous Al₆₁Ti₃₉ oxide", "nominal_atomic_percent": {"Al": 22.63, "O": 62.89, "Ti": 14.47}, "how_its_cells_were_made": "The learned potential PET-MAD-S 1.6 cooled 6 melts of about 97 atoms (starting temperature 3000 to 3500 K) at 65 to 78 K/ps, with its pressure corrected to DFT's, to 45% of their starting temperature, and then to 300 K in a few ps. VASP, in r²SCAN+rVV10 without spin, then relaxed each glass's atoms and volume at 0 K. Springs kept the hot anions from pairing. So fast a quench leaves more disorder than a real glass has, and the composition may really crystallise or unmix.", "cell": "Number 3 of 6. One cell's values scatter about the glass's.", "atoms_in_the_cell": {"Al": 22, "O": 61, "Ti": 14}, "structure": {"method": "A learned potential's quench, last relaxed in r²SCAN+rVV10 by our DFT code.", "cubic_cell_side_angstrom": 10.128, "positions_angstrom": {"Al": [[1.62, 8.39, 4.62], [3.68, 1.9, 4.1], [2.38, 7.8, 0.26], [4.87, 9.67, 5.65], [5.08, 2.04, 8.92], [4.11, 3.33, 1.38], [1.4, 3.68, 2.59], [6.19, 4.18, 3.28], [7.79, 0.52, 9.23], [9.19, 6.44, 3.59], [9.24, 5.08, 0.82], [2.14, 5.04, 10.05], [3.47, 0.16, 10.06], [5.94, 1.17, 1.83], [9.11, 7.86, 0.73], [9.71, 9.12, 7.85], [7.68, 3.61, 8.65], [1.79, 5.81, 5.15], [3.46, 6.07, 2.7], [6.3, 6.47, 1.46], [0.85, 1.47, 9.16], [7.8, 9.23, 3.2]], "O": [[7.46, 0.93, 0.87], [6.96, 2.64, 2.53], [1.39, 2.4, 7.77], [3.24, 4.77, 5.77], [3.94, 0.1, 4.25], [4.66, 3.17, 7.41], [1.21, 9.97, 5.55], [7.88, 7.63, 4.06], [3.34, 9.15, 1.45], [5.0, 7.13, 2.42], [3.06, 4.54, 8.65], [6.39, 9.39, 8.84], [3.54, 1.15, 8.5], [9.86, 3.81, 2.02], [3.02, 1.98, 5.86], [8.81, 6.46, 9.53], [2.27, 7.35, 6.03], [0.77, 8.4, 0.59], [4.61, 4.63, 2.48], [7.21, 5.34, 2.41], [1.89, 2.27, 3.6], [9.53, 6.48, 1.86], [3.0, 7.62, 3.64], [7.55, 2.99, 6.01], [1.81, 6.75, 8.83], [8.05, 3.86, 0.22], [9.9, 7.49, 7.3], [8.57, 0.21, 4.41], [0.47, 4.83, 9.79], [4.35, 1.94, 2.42], [1.27, 9.59, 3.24], [5.0, 3.54, 10.0], [9.35, 1.6, 9.75], [2.81, 6.28, 1.02], [5.74, 6.26, 9.9], [8.6, 0.3, 7.35], [8.74, 8.99, 9.35], [6.13, 9.75, 2.79], [9.07, 9.15, 2.0], [2.41, 3.67, 1.11], [7.28, 7.8, 0.88], [5.0, 0.98, 0.29], [7.16, 7.34, 7.12], [1.81, 0.88, 0.42], [9.88, 1.36, 2.43], [5.39, 8.13, 5.03], [6.2, 0.59, 5.96], [6.18, 5.23, 4.97], [3.6, 9.39, 6.8], [6.87, 2.01, 8.58], [1.03, 10.05, 8.2], [6.5, 4.67, 7.83], [0.88, 4.87, 6.44], [9.85, 2.23, 5.4], [4.49, 6.55, 7.61], [8.93, 5.03, 4.65], [0.51, 7.02, 4.4], [2.06, 5.09, 3.46], [9.0, 4.36, 7.74], [5.16, 2.97, 4.56], [3.35, 8.69, 9.23]], "Ti": [[0.0, 5.97, 8.22], [0.64, 9.97, 1.63], [6.71, 7.0, 5.45], [5.84, 3.72, 6.05], [2.75, 3.61, 7.0], [8.54, 2.38, 1.4], [7.89, 1.09, 5.88], [7.0, 7.79, 9.04], [4.33, 8.8, 2.93], [3.11, 7.65, 7.63], [9.4, 3.95, 5.95], [0.48, 1.06, 4.21], [4.97, 5.08, 8.72], [2.36, 0.69, 7.01]]}}, "density": {"method": "The volume that VASP's r²SCAN+rVV10 gave after the learned potential's quench.", "known_error": "It was 4% from the measured density (root mean square) in 45 oxide glasses and dense films.", "g_per_cm3": 3.58}, "thermal_conductivity": {"method": "Calculated by the harmonic theory of Allen and Feldman, in r²SCAN+rVV10 without spin, by our plane-wave PAW DFT code. That relaxed the cell's atoms again at its volume, to 0.003 eV/Å, and found its force constants by perturbation theory, at 500 eV and Γ. They were interpolated to 4×4×4 wavevectors, with the long-ranged forces of the Born charges. A mode's diffusivity sums its couplings to the others by the heat flux, and we gave that sum's delta function a Gaussian's standard deviation of 1.4 meV, which is four spacings of the lower half of the modes. The modes have Bose–Einstein statistics, and the structure is frozen at every temperature. Anharmonicity, the long free paths of sound waves, any electrons' heat and a film's interfaces are left out.", "known_error": "It usually reads low, and it failed its check on films. For about 55 bulk oxide glasses at room temperature, it gave a median 0.8 of the measured value, and 0.65 to 1.1 for eight in ten. About a quarter of those were measured as diffusivities, which we multiplied by our own heat capacities. For 19 oxide and nitride films the median was 0.8 too, but that range was 0.5 to 1.6, and it predicted the changes between one laboratory's films no better than assuming none. In–Zn and In–Ga–Zn oxides read 0.45 to 0.75, and no oxide of Hf or Zr could be checked. Other temperatures are nearly unchecked, and the cold values can be much lower still, as Si₃N₄'s was at 100 K.", "at_300_k_w_per_m_k": 1.44, "along_x_y_and_z_at_300_k_w_per_m_k": [1.3, 1.53, 1.47], "by_temperature_w_per_m_k": {"100 K": 0.56, "150 K": 0.884, "200 K": 1.13, "250 K": 1.31, "300 K": 1.44, "400 K": 1.6, "500 K": 1.7, "600 K": 1.75}}, "dielectric_response": {"method": "Perturbation theory in r²SCAN+rVV10 by our DFT code, on a shifted 2×2×2 mesh, with the ions' part from the harmonic modes at Γ. One soft mode can dominate that part in a cell.", "known_error": "These weren't themselves checked against measurements. In 356 oxide cells both constants were a median 2% above those of a method in VASP, whose static constant erred by about 25% against measured oxides. That one was 1.6 to 1.8 times too high for five of nine films with much La or Zr, and only 0.4 to 0.6 of the four highest measured constants, those of Nb₂O₅, SrTa₂O₆, LaLuO₃ and a bismuth borate.", "electronic_dielectric_constant": 3.93, "static_dielectric_constant": 14.4, "mean_born_charges_e": {"Al": 3.1, "O": -2.16, "Ti": 4.52}}, "run_times": ["r²SCAN+rVV10 relaxation, perturbation theory with a field and Allen–Feldman sums in our DFT code (97 atoms): 424 s on 16 vCPUs (AMD EPYC)."]}